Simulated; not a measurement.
{"formula": "LiSnF5", "space_group": "C2/c", "property": "relaxed structure and formation energy", "method": {"name": "r²SCAN", "program": "dft", "known_error": "On oxides and halides in our tests, it missed measured formation enthalpies by 0.07 eV per atom and volumes by 1% on average. Its competing phases and elements may have used any of our builds. Put on one zero, their energies agreed within 0.13 meV per atom in nine of ten, but about one magnetic run in fifty ended in another state."}, "notes": ["The values with spin–orbit coupling rest on a further run, with no atom moved. All the others leave it out.", "The hull is built from a list of measured and predicted phases of these elements, in the same method. Most of those were relaxed by a learned potential and then loosely by DFT, which in a few left the potential's cell as it was.", "A label such as F1 counts that element's sites, in the structure's order.", "The formation energy is relative to bcc Li, grey Sn and F₂ molecules.", "Our list of phases has no other structure of this formula, so none was compared.", "The gap of a halide in r²SCAN is typically 25 to 35% too narrow, by our tests."], "values": {"formation_energy_eV_per_atom": -2.851, "energy_above_hull_meV_per_atom": 8, "cohesive_energy_eV_per_atom": 4.17, "band_gap_eV": 5.78, "gap_is_direct": true, "least_direct_gap_eV": 5.78, "density_g_per_cm3": 3.68, "volume_Å3_per_atom": 14.21, "magnetic_order": "none", "formation_energy_with_spin_orbit_eV_per_atom": -2.848, "band_gap_with_spin_orbit_eV": 5.79, "least_direct_gap_with_spin_orbit_eV": 5.79, "dimensions_of_bonding": 3, "is_polar": false, "nearest_neighbours_Å": {"Li–F": 1.85, "Sn–F": 1.94}, "neighbours": {"Li": "4 F (2 at 1.85 and 2 at 1.87 Å) [LiF₄ tetrahedron, angles 102 to 127°]", "Sn": "6 F (4 at 1.94 and 2 at 2.05 Å) [SnF₆ octahedron]", "F1": "2 Sn at 2.05 Å (148° apart)", "F2": "1 Li at 1.87 Å and 1 Sn at 1.94 Å", "F3": "1 Li at 1.85 Å and 1 Sn at 1.94 Å"}, "shortest_distances_of_other_pairs_Å": {"Li–Sn": 3.6, "Sn–Sn": 3.94}, "lowest_mixture_of_other_formulas": [{"formula": "Li2SnF6", "space_group": "P-31m", "share_of_atoms": 0.643, "formation_energy_eV_per_atom": -2.991, "structure_is_from": "the Materials Project"}, {"formula": "SnF4", "space_group": "I4/mmm", "share_of_atoms": 0.357, "formation_energy_eV_per_atom": -2.623, "structure_is_from": "the Materials Project"}], "energy_above_that_mixture_meV_per_atom": 8}, "structure": {"cell": {"a": 8.201, "b": 7.079, "c": 7.886, "beta": 119.65}, "sites": [["Li", "4e", 0, 0.4248, 0.25], ["Sn", "4a", 0, 0, 0], ["F", "4e", 0, 0.9208, 0.25], ["F", "8f", 0.0381, 0.2612, 0.453], ["F", "8f", 0.231, 0.4583, 0.8512]], "relaxed_in": "r²SCAN", "before_relaxation": {"source": "a calculated one from the Alexandria database", "space_group": "C2/c", "cell": {"a": 8.36, "b": 7.371, "c": 8.035, "beta": 119.81}, "sites": [["Li", "4e", 0, 0.4152, 0.25], ["Sn", "4a", 0, 0, 0], ["F", "4e", 0, 0.9236, 0.25], ["F", "8f", 0.0308, 0.256, 0.4515], ["F", "8f", 0.2305, 0.467, 0.8526]]}}, "notes_on_the_results": {"notes": ["DFT reaches this structure both by itself and after a learned potential has taken the relaxation's first steps. No distortion of lower symmetry was looked for, except any that an order of spins or orbitals brings, so the crystal may be unstable against one.", "Through its 4 F, Li shares corners with 4 Sn. Through its 6 F, Sn shares corners with 4 Li and 2 Sn (Sn–F–Sn 148°).", "The relaxed crystal is itself among the listed phases, one from Alexandria.", "No moments survive from a start with parallel spins.", "The band gap is direct, at Γ."]}, "run_times": {"relaxation_and_ground_state": ["The learned potential PET-MAD, first guess at the structure, which DFT may not use (14 atoms): 16 s on 4 vCPUs (AMD EPYC).", "r²SCAN single point, 4 runs (14 atoms): from 7 s (32 k-points) to 17 s (60 k-points, spin-polarised) on 4 vCPUs, summing to 52 s.", "r²SCAN relaxation, 3 runs (14 atoms): from 14 s (32 k-points, 5 steps) to 24 s (60 k-points, 7 steps) on 4 vCPUs, summing to 59 s.", "r²SCAN single point with band energies, 2 runs (14 atoms, 63 k-points): 8 s (bands at 5 k-points) and 14 s (bands at 105 k-points) on 4 vCPUs.", "r²SCAN+SOC single point with band energies (14 atoms, 32 k-points, bands at 10 k-points): 14 s on 4 vCPUs (Intel Xeon Platinum 8488C).", "Together these used 11 vCPU-minutes."]}}